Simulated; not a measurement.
{"material": "HfO2 with Ce on 12.5% of the cation sites, with the dopants clustered on neighbouring sites, stress-free", "series": ["HfO2 with 4 Ce on cation sites, in a cell of 32 formula units, stress-free: the dopants' arrangement changes", "HfO2 with 4 X on cation sites, in a cell of 32 formula units, with the dopants clustered on neighbouring sites, stress-free: the element X changes"], "method": "Plane-wave PAW DFT in our DFT code, with static nuclei, in a neutral periodic cell of 32 formula units, Hf28Ce4O64. Structures were searched with the learned potential PET-MAD, which also proposed the steps, and relaxed on r²SCAN+rVV10's forces at the k-point (¼, ¼, ¼). Values in r²SCAN, PBEsol and LDA are each relaxed again in that functional, on its own lattice, and HSE06's are single points on the r²SCAN+rVV10 structures. Energies, gaps and charges are taken on four k-points that include Γ, after a search for lower electronic states, which also tries spin in the main method, and in the others if the gap is narrow. A gap is between the last filled and the first empty level there, a defect's included. The smooth cutoff is centred at 570 eV, or 510 eV in HSE06. The cell's edges are free and its angles held. The polar phase's long axis is a, its polar and spacer layers alternate along b, and its polar axis is c. Space groups are those of the pure oxides. The starting state was tested for a plateau by relaxing its atoms further, towards 0.001 eV/Å, and then its cell if they moved, and any fall of over 0.5 meV per formula unit was kept. The reversed states and any minimum on a route weren't tested so. Coordinations are Hoppe's effective ones, with their weighted bond lengths. The dopants' and vacancies' sites aren't searched again in the reversed state, so it can differ in energy. Uniform reversal is a climbing elastic band on which the rows of anions along c are held in step, as is the ions' net shift along a and b. The atoms are otherwise free. A barrier is its top over the starting state. That top wasn't tested for a second unstable direction, so a lower way may lie beside it. The polarisation is half the charge that a reversal moves along c, by Berry phases. Those phases, and the images' and the reversed state's energies, are at (¼, ¼, ¼). The steepest slope is the field along c at which the band's own path would run downhill throughout. Nothing is relaxed in a field, so it only estimates the intrinsic coercive field. Real films switch by nuclei and moving walls, at lower fields. The free path holds no atoms, and its barrier depends on the cell's size. It was searched with PET-MAD, on which its way between the saddles rests. The other methods have only the saddle that is highest in the main one.", "known_errors": ["The checks against measurements give mean differences, for r²SCAN+rVV10 unless another method is named. Our marks were set beforehand. A value's is in brackets, and changes between compositions or stresses have to be within 50% of their size, with 80% going the right way.", "The polarisation by the tetragonal route, against spontaneous ones inferred from Y-doped HfO2 films: 12% off on 3 values (mark 20%). This met our marks.", "That polarisation, against √3 times the remanent one of (111) HfO2 films with Ce, Y or Zr: 2.1 times as large on 5 values (mark 20%); the changes are 46% off; 2 of 2 go the right way. This missed our marks. A remanent value counts only the part of a film that is polar and switches.", "The steepest slope of a uniform reversal's energy against its polarisation, on the route where it's least, against the coercive fields along c of (111) HfO2 films with Ce, Y or Zr: 7.7 times as large on 5 values (mark 50%). This missed our marks. Films switch by nuclei and moving walls.", "Barriers have no measured values. Other dopants weren't checked, nor the effects of vacancies or strain.", "VASP's r²SCAN+rVV10 differs by 4% on 22 barriers (of 74 meV per formula unit on average).", "In undoped crystals, on 24 barriers (of 106 meV per formula unit on average), the differences from the RPA are 5% for r²SCAN+rVV10, 7% for r²SCAN, 5% for PBEsol, 9% for LDA and 12% for HSE06.", "The free path is searched twice, the second time harder, and the lower sound one is kept. ", "Our DFT code warns that the Berry phases' mesh is coarse, but 2×2×4 k-points changed 15 polarisations by 0.3% at most.", "Another quasi-random arrangement of the dopants changed 48 uniform barriers by 11% on average, and 37 meV per formula unit at most."], "starting_state": {"r²SCAN+rVV10": {"a_b_c_A": [5.269, 5.075, 5.105], "volume_per_cation_site_A3": 34.13, "by_element": {"Ce": {"coordination": 6.8, "bond_A": 2.265, "bader_charge_e": 2.42}, "Hf": {"coordination": 6.8, "bond_A": 2.136, "bader_charge_e": 2.73}, "O": {"coordination": 3.4, "bond_A": 2.147, "bader_charge_e": -1.35}}, "mean_anion_shifts_from_fluorite_A": {"tetragonal_along_a": 0.34, "polar_along_c": 0.267, "antipolar_along_c": 0.272}}, "gap_eV": {"r²SCAN+rVV10": 2.34, "HSE06": 3.9}}, "uniform_reversal": {"by the tetragonal structure": {"motion": "The threefold oxygens go back through their fluorite sites, and the same layers end polar.", "barrier_meV_per_formula_unit": {"r²SCAN+rVV10": 58.4, "r²SCAN": 59.4, "PBEsol": 51.3, "LDA": 46.9, "HSE06": 55.3}, "polarisation_uC_per_cm2": {"r²SCAN+rVV10": 48.3, "r²SCAN": 46.3, "PBEsol": 48.2, "LDA": 50.2}, "steepest_slope_as_a_field_there_and_back_MV_per_cm": {"r²SCAN+rVV10": [14.6, 14.5], "r²SCAN": [14.5, 14.5], "PBEsol": [13.4, 13.4], "LDA": [12.8, 12.9]}, "reversed_state's_energy_meV_per_formula_unit": {"r²SCAN+rVV10": 0.0, "r²SCAN": 0.0, "PBEsol": 0.0, "LDA": 0.0}, "r²SCAN+rVV10": {"band": "It began as a straight one by the undistorted tetragonal structure, since a band by way of the relaxed tetragonal minimum was higher.", "anions'_mean_travel_against_the_cations_A": 0.534, "effective_charge_of_an_anion_over_that_travel_e": -1.93, "images": {"charge_switched_uC_per_cm2": [0.0, 6.3, 12.4, 18.8, 25.8, 32.5, 48.5, 64.2, 70.9, 77.8, 84.3, 90.4, 96.7], "energy_meV_per_formula_unit": [0.0, 6.7, 23.1, 42.3, 55.1, 58.4, 55.6, 58.4, 55.1, 42.3, 23.2, 6.7, 0.0], "largest_force_left_eV_per_A": 0.04}}, "top": {"r²SCAN+rVV10": {"a_b_c_A": [5.235, 5.097, 5.103], "volume_per_cation_site_A3": 34.03, "by_element": {"Ce": {"coordination": 7.5, "bond_A": 2.289, "bader_charge_e": 2.42}, "Hf": {"coordination": 6.4, "bond_A": 2.133, "bader_charge_e": 2.73}, "O": {"coordination": 3.2, "bond_A": 2.149, "bader_charge_e": -1.35}}, "mean_anion_shifts_from_fluorite_A": {"tetragonal_along_a": 0.272, "polar_along_c": 0.079, "antipolar_along_c": 0.054}}, "gap_eV": {"r²SCAN+rVV10": 2.57, "HSE06": 4.08}}}, "with the layers changing roles": {"motion": "The spacer layers turn polar as the polar ones turn into spacers. Halfway is the Pbcn structure, or the tetragonal one where the antipolar shift vanishes.", "barrier_meV_per_formula_unit": {"r²SCAN+rVV10": 77.4, "r²SCAN": 52.1, "PBEsol": 75.8, "HSE06": 41.2}, "HSE06_along_the_band": {"about": "The r²SCAN+rVV10 top is image 8, where the start is 0. HSE06 was run on each inner image whose r²SCAN+rVV10 energy over the start is positive and exceeds 80% of HSE06's at that top, and its highest counts as its top. Its own path wasn't relaxed.", "energy_by_image_meV_per_formula_unit": {"2": 23.9, "3": 33.6, "4": 27.1, "5": 13.6, "6": 3.9, "7": 16.9, "8": 36.0, "9": 41.2, "10": 32.3}}, "another_way": "In r²SCAN+rVV10 this band keeps an antipolar shift halfway, as the Pbcn structure does. A second band to the same state, begun by the tetragonal structure, has a barrier of 58.3 meV per formula unit. So this route's other values aren't for the lowest way to that state.", "polarisation_uC_per_cm2": {"r²SCAN+rVV10": 48.1, "r²SCAN": 46.0, "PBEsol": 47.8, "LDA": 49.6}, "steepest_slope_as_a_field_there_and_back_MV_per_cm": {"r²SCAN+rVV10": [14.1, 12.9], "r²SCAN": [12.8, 10.0], "PBEsol": [13.7, 12.7]}, "reversed_state's_energy_meV_per_formula_unit": {"r²SCAN+rVV10": 10.6, "r²SCAN": 10.1, "PBEsol": 9.3, "LDA": 10.0}, "no_field": "In LDA the band takes another way, or is too irregular for one.", "antipolar_shift_near_halfway_A": {"r²SCAN+rVV10": 0.38, "r²SCAN": 0.39, "PBEsol": 0.37, "LDA": 0.02}, "r²SCAN+rVV10": {"anions'_mean_travel_against_the_cations_A": 0.531, "effective_charge_of_an_anion_over_that_travel_e": -1.93, "images": {"charge_switched_uC_per_cm2": [0.0, 9.3, 19.4, 29.0, 37.2, 43.1, 46.8, 50.9, 58.4, 65.8, 75.4, 86.1, 96.3], "energy_meV_per_formula_unit": [0.0, 12.8, 42.3, 64.5, 70.9, 68.5, 66.7, 71.1, 77.5, 72.0, 51.3, 22.6, 10.6], "largest_force_left_eV_per_A": 0.06}}, "top": {"r²SCAN+rVV10": {"a_b_c_A": [5.533, 5.051, 5.167], "volume_per_cation_site_A3": 36.1, "by_element": {"Ce": {"coordination": 6.2, "bond_A": 2.249, "bader_charge_e": 2.42}, "Hf": {"coordination": 5.8, "bond_A": 2.089, "bader_charge_e": 2.74}, "O": {"coordination": 2.9, "bond_A": 2.104, "bader_charge_e": -1.35}}, "mean_anion_shifts_from_fluorite_A": {"tetragonal_along_a": 0.463, "polar_along_c": -0.064, "antipolar_along_c": 0.302}}, "gap_eV": {"r²SCAN+rVV10": 2.44, "HSE06": 4.08}}}, "across the cation planes": {"motion": "The threefold oxygens go on through a plane of cations, by the Pbcm structure. That moves charge the opposite way to the other two routes.", "barrier_meV_per_formula_unit": {"r²SCAN+rVV10": 162.0, "r²SCAN": 176.3, "PBEsol": 162.5, "LDA": 157.7, "HSE06": 193.0}, "polarisation_uC_per_cm2": {"r²SCAN+rVV10": 71.5, "r²SCAN": 72.8, "PBEsol": 71.8, "LDA": 71.8}, "steepest_slope_as_a_field_there_and_back_MV_per_cm": {"r²SCAN+rVV10": [17.7, 17.8], "r²SCAN": [18.3, 18.3], "PBEsol": [18.7, 19.1], "LDA": [18.6, 19.1]}, "reversed_state's_energy_meV_per_formula_unit": {"r²SCAN+rVV10": 0.0, "r²SCAN": 0.0, "PBEsol": 0.1, "LDA": 0.1}, "r²SCAN+rVV10": {"anions'_mean_travel_against_the_cations_A": 0.743, "effective_charge_of_an_anion_over_that_travel_e": -2.05, "images": {"charge_switched_uC_per_cm2": [0.0, 8.2, 19.1, 33.2, 50.2, 71.7, 93.0, 109.8, 123.9, 134.8, 143.0], "energy_meV_per_formula_unit": [0.0, 9.8, 42.3, 95.2, 143.9, 161.9, 143.9, 95.3, 42.4, 9.8, 0.0], "largest_force_left_eV_per_A": 0.04}}, "top": {"r²SCAN+rVV10": {"a_b_c_A": [5.281, 5.008, 5.029], "volume_per_cation_site_A3": 33.26, "by_element": {"Ce": {"coordination": 6.5, "bond_A": 2.259, "bader_charge_e": 2.4}, "Hf": {"coordination": 6.4, "bond_A": 2.127, "bader_charge_e": 2.72}, "O": {"coordination": 3.1, "bond_A": 2.13, "bader_charge_e": -1.34}}, "mean_anion_shifts_from_fluorite_A": {"tetragonal_along_a": 0.389, "polar_along_c": 0.63, "antipolar_along_c": 0.63}}, "gap_eV": {"r²SCAN+rVV10": 2.25, "HSE06": 3.81}}}}, "easiest_uniform_route": {"r²SCAN+rVV10": "with the layers changing roles or by the tetragonal structure (within 2 meV)", "r²SCAN": "with the layers changing roles", "note": "r²SCAN+rVV10 counts the second band with the layers changing roles. The other methods have only the first bands."}, "lowest_free_path_found": {"search": "PET-MAD relaxed 14 paths, towards 3 reversed states. The one that was kept, by its r²SCAN+rVV10 top, began as the route by the tetragonal structure, taken as a moving front. It has 2 high summits in PET-MAD, of which r²SCAN+rVV10 refined 2. No path began from the second, lower band with the layers changing roles, which might have led to a lower one.", "barrier_meV_per_formula_unit": {"r²SCAN+rVV10": 55.6, "r²SCAN": 50.4, "PBEsol": 49.2, "LDA": 45.0}, "note": "Its rows of oxygen are in step at its top, as at a saddle of uniform reversal, though a single atom can lead the motion there. That top is lower than the bands above found.", "r²SCAN+rVV10": {"barrier_eV_per_cell": 1.78, "rows_of_oxygen_at_the_top": {"under a fifth of the way": 0, "on their way": 8, "over four fifths of the way": 0}}, "top": {"r²SCAN+rVV10": {"a_b_c_A": [5.247, 5.1, 5.108], "volume_per_cation_site_A3": 34.18, "by_element": {"Ce": {"coordination": 7.5, "bond_A": 2.298, "bader_charge_e": 2.42}, "Hf": {"coordination": 6.4, "bond_A": 2.128, "bader_charge_e": 2.73}, "O": {"coordination": 3.2, "bond_A": 2.146, "bader_charge_e": -1.35}}, "mean_anion_shifts_from_fluorite_A": {"tetragonal_along_a": 0.283, "polar_along_c": 0.066, "antipolar_along_c": 0.076}}, "gap_eV": {"r²SCAN+rVV10": 2.49, "HSE06": 3.99}}}, "changes": {"from": "HfO2 with Ce on 12.5% of the cation sites, stress-free", "the barrier to uniform reversal by the tetragonal structure, in meV per formula unit": {"r²SCAN+rVV10": -2.1, "r²SCAN": -1.9, "PBEsol": -2.1, "LDA": -2.1, "HSE06": -1.2, "methods_agree_on_the_sign": "too close to tell"}, "the barrier to uniform reversal with the layers changing roles, in meV per formula unit": {"r²SCAN+rVV10": -3.8, "r²SCAN": -3.2, "PBEsol": -3.0, "HSE06": -0.8, "methods_agree_on_the_sign": "too close to tell among these, but there is no value in LDA", "note": "The other case's record lists a doubt on this."}, "the barrier to uniform reversal across the cation planes, in meV per formula unit": {"r²SCAN+rVV10": 0.2, "r²SCAN": 1.9, "PBEsol": -1.3, "LDA": -4.0, "HSE06": 1.7, "methods_agree_on_the_sign": "too close to tell"}, "the barrier on the lowest free path found, in meV per formula unit": {"r²SCAN+rVV10": -2.2, "PBEsol": -1.7, "LDA": -0.9, "HSE06": -2.2, "methods_agree_on_the_sign": "too close to tell among these, but there is no value in r²SCAN", "note": "The other case's record lists a doubt on this."}, "the polarisation that reverses by the tetragonal structure, in μC/cm²": {"r²SCAN+rVV10": -0.6, "r²SCAN": -0.6, "PBEsol": -0.6, "LDA": -0.5, "methods_agree_on_the_sign": "yes"}, "the polarisation that reverses across the cation planes, in μC/cm²": {"r²SCAN+rVV10": 0.3, "r²SCAN": 0.3, "PBEsol": 0.4, "LDA": 0.2, "methods_agree_on_the_sign": "too close to tell"}}, "r²SCAN+rVV10_structure_at_the_top_by_the_tetragonal_structure": {"cell_A": [[10.469, 0.0, 0.0], [0.0, 10.194, 0.0], [0.0, 0.0, 10.206]], "fractional_positions": {"Ce": "0.9994 0.9956 0.0139; 0.9959 0.2517 0.2687; 0.2511 0.9928 0.2714; 0.2529 0.2528 0.0120", "Hf": "0.0010 0.9961 0.5210; 0.9963 0.2512 0.7614; 0.0016 0.5033 0.0097; 0.0043 0.5041 0.5132; 0.9925 0.7453 0.2678; 0.9941 0.7433 0.7605; 0.2470 0.9993 0.7619; 0.2529 0.2485 0.5157; 0.2478 0.5029 0.2616; 0.2480 0.5032 0.7602; 0.2559 0.7453 0.0132; 0.2590 0.7404 0.5129; 0.5046 0.0019 0.0089; 0.5063 0.0037 0.5102; 0.4992 0.2525 0.2638; 0.4944 0.2457 0.7603; 0.5084 0.5035 0.0118; 0.5067 0.5016 0.5089; 0.5019 0.7501 0.2568; 0.4937 0.7487 0.7590; 0.7424 0.0065 0.2596; 0.7452 0.0016 0.7604; 0.7524 0.2502 0.0106; 0.7522 0.2500 0.5156; 0.7449 0.5030 0.2626; 0.7421 0.5027 0.7603; 0.7539 0.7492 0.0096; 0.7516 0.7517 0.5088", "O": "0.1347 0.1246 0.1413; 0.1062 0.1223 0.4023; 0.1524 0.1279 0.6403; 0.1058 0.1306 0.8793; 0.1039 0.3872 0.1396; 0.1557 0.3791 0.3948; 0.0917 0.3790 0.6390; 0.1466 0.3907 0.8849; 0.1544 0.6247 0.1370; 0.1015 0.6229 0.3866; 0.1473 0.6298 0.6388; 0.0979 0.6352 0.8907; 0.1033 0.8652 0.1565; 0.1478 0.8707 0.4191; 0.0865 0.8887 0.6668; 0.1634 0.8821 0.9044; 0.4014 0.1219 0.1404; 0.3615 0.1260 0.3970; 0.4005 0.1157 0.6399; 0.3606 0.1146 0.8840; 0.3554 0.3718 0.1608; 0.4067 0.3661 0.4086; 0.3390 0.3602 0.6581; 0.4103 0.3729 0.8973; 0.4035 0.6197 0.1396; 0.3535 0.6180 0.3890; 0.3989 0.6151 0.6389; 0.3496 0.6198 0.8881; 0.3591 0.8626 0.1384; 0.4065 0.8656 0.3976; 0.3402 0.8613 0.6480; 0.4099 0.8674 0.8933; 0.6424 0.1359 0.1408; 0.6043 0.1291 0.3890; 0.6472 0.1296 0.6392; 0.6026 0.1368 0.8911; 0.5972 0.3876 0.1502; 0.6529 0.3809 0.3971; 0.5916 0.3827 0.6486; 0.6579 0.3904 0.9020; 0.6512 0.6342 0.1409; 0.6017 0.6298 0.3883; 0.6485 0.6318 0.6384; 0.6000 0.6373 0.8909; 0.5988 0.8875 0.1503; 0.6538 0.8829 0.3982; 0.5915 0.8838 0.6502; 0.6573 0.8906 0.9036; 0.8777 0.1225 0.1403; 0.8483 0.1192 0.3961; 0.8991 0.1220 0.6407; 0.8473 0.1218 0.8847; 0.8437 0.3773 0.1457; 0.8938 0.3778 0.4100; 0.8394 0.3641 0.6586; 0.9087 0.3592 0.9067; 0.9014 0.6233 0.1386; 0.8497 0.6255 0.3874; 0.8973 0.6186 0.6386; 0.8482 0.6122 0.8914; 0.8449 0.8671 0.1499; 0.9041 0.8685 0.3992; 0.8413 0.8706 0.6432; 0.8956 0.8559 0.8905"}}, "notes_on_the_results": {"doubts": ["In LDA the band with the layers changing roles settled on another way than in r²SCAN+rVV10, so its top (46.9 meV per formula unit) isn't counted as this route's barrier."]}, "run_times": ["tighter r²SCAN+rVV10 relaxations of the phases in our DFT code, 5 runs (96 atoms): 72 to 304 s each on 8 vCPUs (AMD EPYC, Intel Xeon).", "one route's r²SCAN+rVV10 relaxations and elastic bands in our DFT code, with starts and steps from PET-MAD, 5 runs (96 atoms): 762 to 1,622 s each on 8 vCPUs (AMD EPYC, Intel Xeon).", "a search for paths with PET-MAD, and its r²SCAN+rVV10 saddles in our DFT code, 2 runs (96 atoms): 2,151 to 3,277 s each on 16 vCPUs (Intel Xeon).", "r²SCAN+rVV10 single points in our DFT code, with a search for lower electronic states and Bader charges (96 atoms): 3,365 s on 8 vCPUs (Intel Xeon).", "the phases, bands and saddle relaxed again in r²SCAN, in our DFT code, with steps from PET-MAD (96 atoms): 2,225 s on 8 vCPUs (AMD EPYC).", "tighter r²SCAN relaxations of the phases in our DFT code (96 atoms): 548 s on 8 vCPUs (AMD EPYC).", "r²SCAN single points in our DFT code, with a search for lower electronic states (96 atoms): 2,473 s on 8 vCPUs (Intel Xeon).", "the phases, bands and saddle relaxed again in PBEsol, in our DFT code, with steps from PET-MAD (96 atoms): 2,423 s on 8 vCPUs (Intel Xeon).", "tighter PBEsol relaxations of the phases in our DFT code (96 atoms): 263 s on 8 vCPUs (AMD EPYC).", "PBEsol single points in our DFT code, with a search for lower electronic states (96 atoms): 1,834 s on 8 vCPUs (Intel Xeon).", "the phases, bands and saddle relaxed again in LDA, in our DFT code, with steps from PET-MAD (96 atoms): 6,046 s on 8 vCPUs (Intel Xeon).", "tighter LDA relaxations of the phases in our DFT code (96 atoms): 223 s on 8 vCPUs (AMD EPYC).", "LDA single points in our DFT code, with a search for lower electronic states (96 atoms): 616 s on 8 vCPUs (Intel Xeon).", "HSE06 single points in our DFT code, with a search for lower electronic states (96 atoms): 3,813 s on 16 vCPUs (AMD EPYC).", "r²SCAN+rVV10 single points in our DFT code, with a search for lower electronic states and Berry phases (96 atoms): 2,487 s on 8 vCPUs (AMD EPYC).", "r²SCAN single points in our DFT code, with a search for lower electronic states and Berry phases (96 atoms): 2,458 s on 8 vCPUs (AMD EPYC).", "PBEsol single points in our DFT code, with a search for lower electronic states and Berry phases (96 atoms): 2,475 s on 8 vCPUs (Intel Xeon).", "LDA single points in our DFT code, with a search for lower electronic states and Berry phases (96 atoms): 1,502 s on 8 vCPUs (AMD EPYC).", "r²SCAN+rVV10 single points in our DFT code, with a search for lower electronic states (96 atoms): 222 s on 8 vCPUs (AMD EPYC).", "HSE06 single points in our DFT code, with a search for lower electronic states (96 atoms): 124 s on one H100."]}